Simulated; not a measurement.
{"formula": "C3H10NO3P", "space_group": "P2_1", "property": "band gap", "method": {"name": "HSE06, without phonons or spin–orbit coupling, but for the values that name the coupling", "program": "dft", "known_error": "In our tests on crystals of molecules or rare-gas atoms, HSE06's gap was 2 to 4.6 eV narrower than our G₀W₀'s and 3.8 narrower than one measured band gap, though 0.3 above one edge of absorption."}, "notes": ["Coordinates of k are in the reciprocal axes of the conventional cell."], "values": {"band_gap_eV": 7.47, "gap_type": "direct", "valence_top_at": "Γ", "conduction_bottom_at": "Γ", "least_direct_gap_eV": 7.47, "band_gap_with_spin_orbit_eV": 7.47}, "structure": {"cell": {"a": 9.326, "b": 6.21, "c": 10.539, "beta": 105.37}, "sites": [["C", "2a", 0.1023, 0, 0.0606], ["C", "2a", 0.1969, 0.8269, 0.737], ["C", "2a", 0.204, 0.1507, 0.1586], ["C", "2a", 0.2262, 0.0788, 0.3011], ["C", "2a", 0.3346, 0.8371, 0.8527], ["C", "2a", 0.3653, 0.6301, 0.9331], ["H", "2a", -0.0045, 0.981, 0.0838], ["H", "2a", 0.0405, 0.6876, 0.2707], ["H", "2a", 0.0814, 0.065, 0.9613], ["H", "2a", 0.1012, 0.7764, 0.7718], ["H", "2a", 0.1106, 0.6354, 0.5687], ["H", "2a", 0.1183, 0.0571, 0.3221], ["H", "2a", 0.1507, 0.8397, 0.0625], ["H", "2a", 0.1562, 0.3128, 0.1488], ["H", "2a", 0.2486, 0.5168, 0.6783], ["H", "2a", 0.2644, 0.4012, 0.3589], ["H", "2a", 0.2674, 0.5785, 0.9636], ["H", "2a", 0.287, 0.2266, 0.4867], ["H", "2a", 0.288, 0.718, 0.5858], ["H", "2a", 0.3124, 0.1639, 0.1372], ["H", "2a", 0.3189, 0.9702, 0.9156], ["H", "2a", 0.3986, 0.4981, 0.8785], ["H", "2a", 0.4186, 0.2513, 0.4117], ["H", "2a", 0.4304, 0.8809, 0.8163], ["H", "2a", 0.4546, 0.656, 1.0222], ["H", "2a", 0.458, 0.2638, 0.7018], ["P", "2a", 0.1465, 0.0867, 0.653], ["P", "2a", 0.3229, 0.8218, 0.3443], ["O", "2a", 0.0453, 0.0348, 0.5208], ["O", "2a", 0.0699, 0.2163, 0.746], ["O", "2a", 0.2089, 0.6464, 0.2939], ["O", "2a", 0.2867, 0.211, 0.653], ["O", "2a", 0.3962, 0.816, 0.4903], ["O", "2a", 0.441, 0.8279, 0.2614], ["N", "2a", 0.2135, 0.6646, 0.6377], ["N", "2a", 0.304, 0.2489, 0.3939]], "relaxed_in": "r²SCAN+rVV10", "starting_structure": "a measured one from the Crystallography Open Database"}, "ground_state": {"method": "r²SCAN+rVV10", "program": "dft", "energy_above_hull_meV_per_atom": 69, "band_gap_eV": 6.27, "magnetic_order": "none"}, "notes_on_the_results": {"notes": ["The valence bands are as high at the zone-boundary point k = (0.5, 0, −0.5), to within 0.01 eV.", "Spin–orbit coupling doesn't change the gap in r²SCAN on this structure, and so is taken not to change HSE06's."]}, "run_times": {"this_property": ["HSE06 single point with band energies (72 atoms, 12 k-points, bands at 7 k-points): 47 s on 16 vCPUs (AMD EPYC).", "r²SCAN single point, 2 runs (72 atoms): 65 s (18 k-points) and 2.5 min (72 k-points) on 4 vCPUs.", "r²SCAN single point with band energies (72 atoms, 18 k-points, bands at 56 k-points): 29 s on 16 vCPUs (AMD EPYC).", "r²SCAN single point with band energies (72 atoms, 18 k-points, bands at 21 k-points): 86 s on 4 vCPUs (Intel Xeon 6975P-C).", "r²SCAN+SOC single point with band energies (72 atoms, 18 k-points, with a search for the band edges over many further k-points): 2.3 min on 16 vCPUs (AMD EPYC).", "Together these used 77 vCPU-minutes.", "Of these, the runs added for a study of the band edges with spin–orbit coupling (methods run: r²SCAN, r²SCAN+SOC) used 65 vCPU-minutes.", "A calculation may also rest on runs that weren't added for it."]}}